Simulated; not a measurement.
{"material": "amorphous Si₆₉Zr₁₇Ba₁₄ oxide", "family": "silicate glasses and oxynitrides", "design": {"base": "Si", "second": "Zr", "second_percent": 17, "third": "Ba", "third_percent": 14, "fourth": null, "fourth_percent": 0, "nitrogen": 0}, "nominal_atomic_percent": {"Ba": 4.9, "O": 65.03, "Si": 24.13, "Zr": 5.94}, "method": "The learned potential PET-MAD-S 1.6 cooled 6 melts of about 100 atoms (starting temperature 4100 to 4500 K) at 90 to 99 K/ps, with its pressure corrected to DFT's, to 45% of their starting temperature, and then to 300 K in a few ps. r²SCAN+rVV10 then relaxed each glass's atoms and volume at 0 K. Springs kept the hot anions from pairing. So fast a quench leaves more disorder than a real glass has, and the composition may really crystallise or unmix. VASP then calculated the cells in r²SCAN+rVV10 at one k-point, without spin. A cell counts as relaxed if no force is over 0.15 eV/Å. A learned potential proposes how the ions follow a strain or a field, and directions in which it slides are pinned. That can leave one cell's modulus a fifth too high. The moduli are Voigt's averages, an upper bound. Neighbours are counted within 1.32 times the cation's usual distance to its three nearest anions, and their means are over the cations. The mean bond length averages each kind of bond's median. The formation energy is from the elements' crystals and molecules, whose runs had their own cutoff and k-meshes, with no correction. The electrons' responses are plain r²SCAN's. The spectrum is of independent electrons on a finer mesh, with the empty bands raised by HSE06's shift. Tauc's line is fitted where α is 30,000 to 200,000 per cm, and no gap is given where it ends well below the cells' lowest transitions. The index is at 633 nm, from ε∞ in a finite field, with that spectrum's dispersion.", "check_against_measurements": {"summary": "Against measurements on dense films and bulk glasses of oxides and oxynitrides, this method's mean error, and its root-mean-square error in a change, were: density 1% low and 5% (45 cases); Young's modulus 18% low and 21% (29 cases); index 1% high and 3% (34 cases); dielectric constant κ 3% low and 37% (76 cases); Tauc gap 13% low and 23% (31 cases, and 1 with no value). Over amorphous materials of all sorts, they were 1% high and 2% for 50 bond lengths, and 1% high and 13% for 53 coordination numbers. No formation energy or thermal conductivity was compared.", "properties": {"density": {"bar": "met", "least_change_taken_as_resolved": "12%"}, "Young's modulus": {"bar": "missed, with an error in a change of 21% (23% among films), against a bar of 11% and 64% for predicting no change", "least_change_taken_as_resolved": "26%"}, "refractive index": {"bar": "missed, with an error in a change of 4.1% among films, against a bar of 3.5% and 19% for predicting no change", "least_change_taken_as_resolved": "7%"}, "dielectric constant κ": {"bar": "missed, with an error in a change of 37% (45% among films), against a bar of 15% and 90% for predicting no change", "least_change_taken_as_resolved": "57%"}, "Tauc gap": {"bar": "missed, with an error in a change of 23%, against a bar of 9% and 39% for predicting no change", "least_change_taken_as_resolved": "26%"}, "mean bond length": {"bar": "missed, with an error in a change of 2.7% among films, against a bar of 2% and 22% for predicting no change", "least_change_taken_as_resolved": "4%"}, "mean coordination number": {"bar": "missed, with an error in a change of 13% (15% among films), against a bar of 10% and 69% for predicting no change", "least_change_taken_as_resolved": "17%"}}}, "density_g_per_cm3": {"mean": 3.283, "standard_error": 0.033, "cells": 6}, "youngs_modulus_gpa": {"mean": 60.672, "standard_error": 3.04, "cells": 6}, "refractive_index": {"mean": 1.637, "standard_error": 0.009, "cells": 4}, "static_dielectric_constant": {"mean": 7.914, "standard_error": 0.286, "cells": 4}, "tauc_gap_ev": {"mean": 6.002, "standard_error": 0.199, "cells": 4}, "mean_coordination": {"mean": 4.768, "standard_error": 0.046, "cells": 6}, "mean_bond_length_angstrom": {"mean": 1.992, "standard_error": 0.01, "cells": 6}, "formation_energy_ev_per_atom": {"mean": -3.14, "standard_error": 0.007, "cells": 6}, "reuss_lower_bound_on_youngs_modulus_gpa": 50.532, "neighbours": {"Ba": {"O": {"number": 7.467, "median_distance_angstrom": 2.868}}, "O": {"Ba": {"number": 0.571, "median_distance_angstrom": 2.868}, "Si": {"number": 1.482, "median_distance_angstrom": 1.625}, "Zr": {"number": 0.513, "median_distance_angstrom": 2.075}}, "Si": {"O": {"number": 4.007, "median_distance_angstrom": 1.625}}, "Zr": {"O": {"number": 5.583, "median_distance_angstrom": 2.075}}}, "spectrum": {"note": "Near and below the gap it includes the defect states that so fast a quench leaves.", "photon_energy_ev": [5.0, 5.5, 6.0, 6.5, 7.0, 7.5, 8.0, 8.5, 9.0], "epsilon_2": [0.0, 0.005, 0.024, 0.184, 0.548, 1.252, 1.511, 1.531, 1.706]}, "notes_on_the_results": {"remarks": ["HSE06's highest filled and lowest empty levels at Γ, which may be a defect's, lie 5.42, 5.38, 5.54, 5.91 eV apart in the cells. It puts the six levels on each side of the gap 1.18 eV further apart, on average, than r²SCAN does.", "Tauc's line is fitted to the cells' mean r²SCAN spectrum of independent electrons, raised by that much, where α is 30,000 to 200,000 cm⁻¹. α first reaches 10,000 cm⁻¹ at 6.20 eV and 100,000 cm⁻¹ at 7.05 eV.", "The cells' own indices are 1.621, 1.657, 1.622, 1.646, and those cells' mean density is 3.297 g/cm³."]}, "run_times": ["melt and quench on the learned potential PET-MAD-S 1.6 (with VASP's single points, to correct its pressure), 6 runs (100 to 103 atoms): 5,910 to 16,957 s each on 4 vCPUs (AMD EPYC).", "r²SCAN+rVV10 relaxation in VASP, 6 runs (100 to 103 atoms): 210 to 1,277 s each on 16 vCPUs (AMD EPYC, Intel Xeon).", "r²SCAN response to a field in VASP, 4 runs (100 atoms): 1,305 to 2,478 s each on 16 vCPUs (AMD EPYC, Intel Xeon).", "r²SCAN response to a field in VASP (again, by damped steps, as the Born charges had missed their sum rule) (100 atoms): 3,129 s on 16 vCPUs (AMD EPYC).", "r²SCAN+rVV10 force constants in VASP, 4 runs (100 atoms): 407 to 631 s each on 16 vCPUs (AMD EPYC, Intel Xeon).", "r²SCAN+rVV10 elastic constants in VASP, 6 runs (100 to 103 atoms): 548 to 2,102 s each on 16 vCPUs (AMD EPYC).", "HSE06 levels in VASP, 4 runs (100 atoms): 208 to 404 s each on 16 vCPUs (AMD EPYC, Intel Xeon).", "r²SCAN optical spectrum in VASP, 4 runs (100 atoms): 624 to 1,015 s each on 16 vCPUs (AMD EPYC, Intel Xeon)."]}